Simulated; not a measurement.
{"step": "WCl5* + Si* → WCl4* + SiCl*", "covered_by": "Si*, 18 in the cell, or 14.5 a nm²", "face": "tetragonal WSi₂(112)", "about": "Part of a network of reactions for the thermal atomic layer deposition of WSi2 on itself. The slab was cut from the crystal at rev-vdW-DF2's lattice (a = 3.226, c = 7.858 Å), and is 8.4 Å thick, with its lowest 57% of atoms held and Si outermost. In rev-vdW-DF2 it had the lowest surface energy of 19 endings of 9 low-index faces that aren't polar, each in its smallest cell, at chemical potentials midway between those of the film's equilibria with its two neighbouring solids. In rev-vdW-DF2's tests of this slab with Cl, CO and an adatom, a finer k-mesh than the energies' moved an energy of adsorption by up to 0.005 eV (0.3%), a wider cell (where the site was the same) by 0.04 eV (2.4%), and more held layers by 0.09 eV (5.5%), where the percentages are of those energies' mean size. Its outer atoms shift off their symmetric places, in patterns that lie within 0.02 eV a cell of one another. The film is taken to be this form of the crystal, though it may grow in another, or be amorphous.", "method": "Plane-wave PAW DFT in our DFT code. rev-vdW-DF2 made the structures and vibrations, from starts that learned potentials proposed, and r²SCAN+rVV10, optB88-vdW and RPBE are single points on those structures. optB88-vdW is close kin to rev-vdW-DF2, so their agreement shows little. RPBE has no dispersion, so it binds large fragments too weakly, to the slab and to each other. A star marks what is adsorbed. Energies are electronic, with no zero-point energy unless they say so. PET-MAD ran with D3 dispersion. The slab is W24Si60, with its lowest 48 atoms held, in a cell of 1.24 nm² by 27.5 Å, with a dipole correction. Its k-mesh is 2×2 shifted for structures and 3×3 for energies, which are extrapolated from a Gaussian smearing of 0.2 eV. Each energy had a search for lower electronic states. rev-vdW-DF2's also tested for a magnet, and the other methods have spin only where it found one. In a bond or a structure the slab's atoms are marked (s) and the layer's (l), and z is from the slab's highest atom under the layer alone. Atoms count as bonded within 1.22 times the sum of their covalent radii plus 0.1 Å, and hollows of different stacking aren't told apart. Wavenumbers are with the slab held still, so by the reduced mass the stretch of a bond to one of its atoms is too low, by up to about half where that atom is much the lighter. The layer is held still too, so the stretch of a heavy atom's bond to one of its light atoms can be several times too low. The layer serves as the surface. Its atoms stay near their places in the lowest arrangement found in which all touch the slab, and none of the slab's moves by over about 1.8 Å. Each energy is taken against that layer alone. Whatever the equation names is added to the whole layer. Whether such a layer would form, or last at a process's temperature, isn't tested here. Each reactant and product is at its lowest found, in a cell of its own with the whole layer.", "the_layer_alone_in_rev-vdW-DF2": {"copies_by_their_bonds": {"Si to 1 Si": 7, "Si to 2 Si and 1 W": 6, "Si to 2 Si": 2, "Si to 1 Si and 1 W": 1, "Si to 3 Si and 1 W": 1, "Si to 3 Si": 1}, "contacts_of_bonding_length_between_copies": {"Si–Si": 27}, "it_rebuilds_the_face": "It moves atoms of the slab by up to about 1.4 Å."}, "search": "The learned potential PET-MAD began 18 scans and 40 guesses with the bonds half made, and refined the lowest. DFT tried 1 of its lowest paths, and a lower one may exist. Moves between sites are taken to be faster than the step.", "known_errors": ["Against 15 barriers of small molecules on Ru, Rh, Ir and NiAl, derived from measurements (three are those of functionals that match molecular beams, one of them RPBE), the mean absolute error was 0.41 eV (46% of the mean size) in rev-vdW-DF2, 0.50 (55%) in r²SCAN+rVV10, 0.35 (39%) in optB88-vdW and 0.16 (18%) in RPBE. On average rev-vdW-DF2 put the 7 from the gas 0.56 eV (77%) too low, the 5 splittings on the surface 0.29 eV (31%) too low and the 3 recombinations 0.28 eV (22%) too high. In rev-vdW-DF2, 29 differences between them of over 0.2 eV (0.87 on average) were 58% off, and 86% had the right sign. So rev-vdW-DF2 missed our pass mark (0.2 eV and 25%, with differences under 50% off and 85% right in sign). RPBE met it. Trends between faces are barely tested. No measured case had a halogen, a precursor or a large ligand, or was on Mo or a silicide.", "In all 26 whole reactions that were checked against tabulated enthalpies (of metal halides, carbonyls and RuO₄), all four methods put the way from the gaseous precursor to the film too far uphill, by a mean 1.6 to 1.9 eV a molecule (47% to 57% of the mean size). Their spread doesn't show this error, and how it's shared among the steps is unknown.", "That check is of clean faces. Among spectators only two values were checked, water's binding among O on Ru and CO's barrier to burning among O on Rh (with 0.44 of a layer, against the measured 0.5), and the mean absolute error was 0.18 eV (20% of the mean size) in rev-vdW-DF2, 0.33 (37%) in r²SCAN+rVV10, 0.18 (21%) in optB88-vdW and 0.27 (30%) in RPBE. These are too few for a pass.", "A lower arrangement may exist. A fragment that is no step's reactant has seldom had such a start.", "Of 161 random states and tops on covered faces, a search twice as long from another seed found one lower by over 0.1 eV for 29 (18%), by 1.12 eV at most, and only a higher one for 25. It found one for 1 of the 2 that had none.", "In 14 random cases with no spin in the narrower cells, VASP's r²SCAN+rVV10 gave the saddles' heights over their two ends within 0.008 eV of this program's on average (1.0% of their mean size), and 0.04 eV at worst."], "outcome": "On the lowest proposed path DFT couldn't converge this step's saddle, so the barrier is only an estimate, which may be too high or too low. The top is no stationary point: DFT relaxed it with its reacting coordinates held where PET-MAD's path was highest, and with springs on any other bond within the adsorbate that was about to part. ", "in_rev-vdW-DF2": {"apart": {"WCl5*": "W to 2 Si; Cl to 1 Si (×3)", "Si*": "Si to 3 Si", "WCl4*": "W to 3 Si; Cl to 1 Si (×2)", "SiCl*": "Si to 3 Si"}, "at_the_top": {"bonds_to_the_slab_Å": {"W1–Si(l)": [2.5, 2.53, 2.55], "Cl2–Si(l)": [2.36], "Cl3–Si(l)": [2.19], "Cl5–Si(l)": [2.25], "Si7–Si(l)": [2.32, 2.43, 2.47]}, "own_bonds_Å": {"W1–Cl2": 2.52, "W1–Cl3": 2.81, "W1–Cl4": 2.37, "W1–Cl5": 2.5, "W1–Cl6": 2.56, "Cl6–Si7": 2.5}, "bader_charge_e": -1.41, "bader_charges_e": {"W1": 1.17, "Cl2": -0.57, "Cl3": -0.66, "Cl4": -0.52, "Cl5": -0.58, "Cl6": -0.56, "Si7": 0.31}, "work_function_eV": {"the_layer_alone": 4.77, "with_it": 5.6}, "wavenumbers_cm-1": "54i 56 65 79 86 101 109 125 132 139 159 166 169 188 216 248 259 276 279 316 323", "structure_Å": "W1 0.00 0.00 3.85; Cl2 -2.42 0.28 4.46; Cl3 0.41 2.75 4.25; Cl4 0.34 0.25 6.18; Cl5 -0.49 -2.38 4.44; Cl6 2.54 -0.31 3.98; Si7 3.94 -1.75 2.49; Si(l) 0.23 -1.98 2.35; Si(l) -1.78 0.96 2.30; Si(l) 0.68 0.49 1.46; Si(l) 0.86 3.82 2.39; Si(l) 2.21 -2.95 1.53; Si(l) 4.52 0.09 1.02; Si(l) 5.27 -3.80 2.10"}}, "notes": ["The equation's Si* is a further atom on the whole layer, which is often bound more weakly than the layer's own, and its coverage isn't the layer's. Handing the same piece to the layer's own atoms is another step, the plain splitting.", "Past the top further bonds part, to give WCl3* + SiCl* + Cl*, so the path doesn't end at the equation's products."], "doubts": ["Some of these results are doubtful; see the notes after them."], "notes_on_the_results": {"doubts": ["WCl4* moves an atom of the slab or the layer by 1.5 Å, so it doesn't simply lie on the face as that was cut.", "In rev-vdW-DF2 1 of 5 starts of WCl4* didn't stay as they were. The lowest of those moved an atom of the surface by 1.6 Å, 0.07 eV above the given state.", "SiCl* moves an atom of the slab or the layer by 1.36 Å, so it doesn't simply lie on the face as that was cut.", "The top moves an atom of the slab or the layer by 1.34 Å, so it doesn't simply lie on the face as that was cut."]}, "run_times": ["a search for a fragment's layers with the learned potential PET-MAD (113 atoms): 3,032 s on 16 vCPUs (AMD EPYC).", "anneals by molecular dynamics, and relaxations with a learned potential, and not DFT (102 atoms): 103 s on one shared H100.", "relaxations with a learned potential, and not DFT (102 atoms): 2 s on one shared H100.", "rev-vdW-DF2 relaxation of a slab in our DFT code, 5 runs (102 atoms): 54 to 123 s each on 16 vCPUs (AMD EPYC).", "rev-vdW-DF2 single point on a slab in our DFT code, with a search for lower electronic states, 4 runs (102 to 109 atoms): 28 to 405 s each on 16 vCPUs (AMD EPYC, Intel Xeon).", "a search for a fragment's poses with the learned potential PET-MAD (108 atoms): 1,570 s on 16 vCPUs (AMD EPYC).", "a search for a step's saddles with the learned potential PET-MAD (109 atoms): 1,838 s on 16 vCPUs (AMD EPYC).", "rev-vdW-DF2 search for a saddle and its ends in our DFT code, with the learned potential PET-MAD choosing the steps (109 atoms): 4,569 s on 16 vCPUs (AMD EPYC).", "r²SCAN+rVV10 single point on a slab in our DFT code, with a search for lower electronic states, 2 runs (102 to 109 atoms): 147 to 154 s each on 16 vCPUs (AMD EPYC, Intel Xeon).", "optB88-vdW single point on a slab in our DFT code, with a search for lower electronic states, 2 runs (102 to 109 atoms): 45 s each on 16 vCPUs (AMD EPYC).", "RPBE single point on a slab in our DFT code, with a search for lower electronic states, 2 runs (102 to 109 atoms): 44 to 51 s each on 16 vCPUs (AMD EPYC).", "rev-vdW-DF2 force constants of an adsorbate by finite differences in our DFT code, 2 runs (109 atoms): 204 to 320 s each on 16 vCPUs (AMD EPYC)."]}